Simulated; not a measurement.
{"formula": "MgRh4Ir", "space_group": "C2/m", "property": "Bader charges", "method": {"name": "r²SCAN, with Bader's analysis of the density", "program": "our DFT code", "known_error": "In our tests on over 100 crystals, our DFT code's and VASP's mean charges of an element differed by 0.01 e in the median, and by about 0.3 e at most, in perchlorates, where our DFT code's match a calculation with all the electrons."}, "notes": ["Sites are numbered by element in the order of the structure's list, and are given only where an element's atoms differ by 0.05 e or more.", "A Bader charge is not an oxidation state: in a salt it's usually smaller, and in an alloy it also counts how the atoms share the space.", "Our own script averages the atoms' charges, and gives any maximum of the density on a bond between two like atoms of a non-metal or metalloid to those atoms.", "Electrons between the atoms, as in an electride, count as an atom's unless the density has a maximum there.", "The values leave out spin–orbit coupling."], "structure": {"cell": {"a": 8.98, "b": 2.717, "c": 7.693, "beta": 115.23}, "sites": [["Mg", "2a", 0, 0, 0], ["Rh", "4i", 0.3317, 0, 0.1717], ["Rh", "4i", 0.3366, 0, 0.6643], ["Ir", "2c", 0, 0, 0.5]], "relaxed_in": "r²SCAN", "starting_structure": "a calculated one from the Alexandria database"}, "values": {"mean_charges_e": {"Mg": 1.59, "Rh": -0.35, "Ir": -0.17}, "charges_of_unlike_sites_e": {"Rh1": -0.45, "Rh2": -0.26}, "mean_basin_volumes_Å3": {"Mg": 5.1, "Rh": 16.1, "Ir": 15.3}}, "ground_state": {"method": "r²SCAN", "program": "our DFT code", "energy_above_hull_meV_per_atom": 99, "magnetic_order": "none"}, "run_times": {"this_property": ["Our DFT code, r²SCAN single point with Bader charges (6 atoms, 972 k-points): 44 s on 4 vCPUs (Intel Xeon)."]}}